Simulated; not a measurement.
{"formula": "MgSi2", "space_group": "R-3m", "property": "Bader charges", "method": {"name": "r²SCAN, with Bader's analysis of the density", "program": "our DFT code", "known_error": "In our tests on over 100 crystals, our DFT code's and VASP's mean charges of an element differed by 0.01 e in the median, and by about 0.3 e at most, in perchlorates, where our DFT code's match a calculation with all the electrons."}, "notes": ["A Bader charge is not an oxidation state: in a salt it's usually smaller, and in an alloy it also counts how the atoms share the space.", "Our own script averages the atoms' charges, and gives any maximum of the density on a bond between two like atoms of a non-metal or metalloid to those atoms.", "Electrons between the atoms, as in an electride, count as an atom's unless the density has a maximum there."], "caution": "The crystal's structure or ground state is in some doubt; see the notes after the results.", "structure": {"cell": {"a": 3.733, "c": 14.282}, "sites": [["Mg", "3a", 0, 0, 0], ["Si", "6c", 0, 0, 0.2018]], "relaxed_in": "r²SCAN", "starting_structure": "a calculated one from the Alexandria database"}, "values": {"mean_charges_e": {"Mg": 1.6, "Si": -0.8}, "mean_basin_volumes_Å3": {"Mg": 6.7, "Si": 25.4}}, "ground_state": {"method": "r²SCAN", "program": "our DFT code", "energy_above_hull_meV_per_atom": 133, "magnetic_order": "none"}, "notes_on_the_results": {"notes": ["The remaining notes are on the crystal's structure and ground state.", "Learned potentials relaxed some other structures of this formula and put them higher, and DFT didn't calculate them, so one may still be lower."]}, "run_times": {"this_property": ["Our DFT code, r²SCAN single point with Bader charges (3 atoms, 5,324 k-points): 10 s on 4 vCPUs (AMD EPYC)."]}}